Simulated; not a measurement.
{"formula": "MgVSi2O6", "space_group": "C2/c", "property": "electronic permittivity and Born charges", "method": {"name": "HSE06 perturbation theory, with the ions held, on the structure from r²SCAN+U (U = 1 eV on V), in its magnetic order", "program": "dft", "known_error": "In our tests of HSE06 on 15 magnetic insulators, beside four in which it gave no value or didn't finish, the electronic permittivity was typically 6% from the measured one, and no crystal's mean error was much over 10%, except in two compounds of Eu, whose values were 20 and 51% too high."}, "notes": ["The indices and the reflectance, at normal incidence, hold well below the gap and above the vibrations, and the polarisability is by Clausius and Mossotti's relation. A single permittivity is a mean over directions, and the single index and the reflectance follow from the mean electronic permittivity. The principal indices are listed lowest first, and the birefringence is their spread.", "Tensors have x along a and y in the plane of a and b, and a Born tensor is that of the atom at its site's listed position, with a row for each direction of the field. An element's sites are numbered in the structure's order.", "The structure's stability wasn't tested in HSE06.", "The remaining notes are on the crystal's structure and ground state.", "In our tests on oxides, the gap in r²SCAN with a U missed measured ones by 0.5 eV on average, and was about as often too wide as too narrow.", "r²SCAN+U can choose the wrong magnetic order, or give one to a crystal that really has none."], "caution": "The crystal's structure or ground state is in some doubt; see the notes after the results.", "structure": {"cell": {"a": 10.124, "b": 8.864, "c": 5.326, "beta": 111.87}, "sites": [["Mg", "4e", 0, 0.263, 0.25], ["V", "4e", 0, 0.9098, 0.25], ["Si", "8f", 0.2056, 0.4102, 0.697], ["O", "8f", 0.1184, 0.2569, 0.6509], ["O", "8f", 0.1226, 0.0982, 0.1743], ["O", "8f", 0.1524, 0.5297, 0.8779]], "relaxed_in": "r²SCAN+U (U = 1 eV on V)", "starting_structure": "a calculated one from the Materials Project"}, "values": {"electronic_permittivity": 2.9, "refractive_index": 1.7, "principal_refractive_indices": [1.697, 1.7, 1.713], "birefringence": 0.016, "reflectance_below_the_gap": 0.068, "electronic_polarisability_Å3_per_formula_unit": 10.3, "electronic_permittivity_tensor": [[2.88, 0, -0.01], [0, 2.89, 0], [-0.01, 0, 2.93]], "born_charges_e": [{"site": "Mg", "mean": 2.12, "tensor": [[2.02, 0, 0.14], [0, 2.21, 0], [0.12, 0, 2.14]]}, {"site": "V", "mean": 1.94, "tensor": [[1.8, 0, -0.09], [0, 2.06, 0], [-0.12, 0, 1.95]]}, {"site": "Si", "mean": 3.32, "tensor": [[3.35, 0.27, -0.01], [0.2, 3.19, 0.22], [0.03, 0.35, 3.42]]}, {"site": "O1", "mean": -1.76, "tensor": [[-1.68, -0.73, -0.01], [-0.69, -2.13, -0.11], [0, -0.05, -1.46]]}, {"site": "O2", "mean": -1.74, "tensor": [[-2.04, -0.17, -0.3], [-0.12, -1.42, -0.01], [-0.3, -0.06, -1.75]]}, {"site": "O3", "mean": -1.86, "tensor": [[-1.54, 0.5, 0.29], [0.43, -1.77, -0.61], [0.27, -0.6, -2.26]]}]}, "ground_state": {"method": "r²SCAN+U", "program": "dft", "energy_above_hull_meV_per_atom": 21, "magnetic_order": "antiferromagnetic"}, "notes_on_the_results": {"notes": ["The remaining notes are on the crystal's structure and ground state.", "The crystal's relaxation moved far from the starting structure."]}, "run_times": {"this_property": ["HSE06 single point (20 atoms, 24 k-points, spin-polarised): 83 s on 16 vCPUs (Intel Xeon).", "HSE06 DFPT permittivity and Born charges with their ground state (20 atoms, 24 k-points, further k-points of its own for the field's response, spin-polarised): 3.4 min on 32 vCPUs (Intel Xeon).", "Together these used 2.2 vCPU-hours."]}}